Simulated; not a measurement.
{"formula": "AlSb", "space_group": "F-43m", "property": "the optical frequencies, with the atoms that move in each", "method": {"name": "lattice dynamics at Γ, starting from the crystal as relaxed in PBE", "program": "our DFT code", "run_in": "PBE", "as_run": ["Our DFT code calculated the vibrations at Γ by perturbation theory in PBE, for the relaxed crystal."], "in_general": "The harmonic frequencies at the zone centre of the primitive cell are calculated in the ground state's own method and magnetic order, for a metal or an insulator. They leave out the longitudinal shift, anharmonicity and the rest of the zone, so they can't show that a crystal is stable. Against 15 or more crystals' measurements, r²SCAN's and HSE06's highest frequency was typically 2 or 3% off, more if soft. Our DFT code gives the force constants, or VASP the forces on displaced atoms, from which our own scripts take them. The scripts impose the crystal's symmetry and the acoustic sum rule, and find the modes."}, "notes": ["Our DFT code calculated the vibrations at Γ by perturbation theory in PBE, for the relaxed crystal."], "values": {"lowest_optical_vibration_at_Γ_in_cm⁻¹": 304, "highest_vibration_at_Γ_without_the_longitudinal_shift_in_cm⁻¹": 304}, "structure": {"cell": {"a": 6.226}, "sites": [["Al", "4a", 0, 0, 0], ["Sb", "4c", 0.25, 0.25, 0.25]], "relaxed_in": "PBE", "starting_structure": "a measured one from the Crystallography Open Database"}, "notes_on_the_results": {"notes": ["Optical vibrations at Γ in cm⁻¹: 304 (×3). Its kinetic energy is 82% Al and 18% Sb. In a polar crystal these are the transverse frequencies.", "Each element's frequency in cm⁻¹, if one of its atoms moved in every primitive cell, all in step, with the other atoms held, as a root mean square over sites and directions: Al 275 and Sb 129. The root mean square of all the frequencies at Γ, with the three acoustic ones as zero, is 215 cm⁻¹."]}, "run_times": {"this_calculation": ["Our DFT code, PBE DFPT Γ-point phonons with their ground state (2 atoms, 7×7×7 k-mesh): 3 s on 4 vCPUs (Intel Xeon)."]}}